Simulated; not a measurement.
{"formula": "BaV2O6", "space_group": "C222", "property": "refractive index and optical absorption", "method": {"name": "r²SCAN by independent particles, moved to HSE06's gap, without excitons, local fields, phonons or spin–orbit coupling", "program": "dft", "known_error": "In our tests on 54 crystals with direct gaps over 1.2 eV, it missed the refractive index measured below the gap by 3% on average, while Abbe numbers were about a quarter too high, and absorption near the edge was often only half the measured."}, "notes": ["The onsets share the error of HSE06's gap. In our tests on 35 oxides of early transition metals to which it gave over 4 eV, HSE06's gap was always wider than the measured one, mostly an edge of absorption, by 1.0 eV on average.", "Coordinates of k are in the reciprocal axes of the conventional cell.", "The remaining notes are on the crystal's structure and ground state.", "In our tests on thirteen oxides of pentavalent V, the gap in r²SCAN was from 13% narrower than the measured one to 30% wider, and more often wider."], "caution": "The crystal's structure or ground state is in some doubt; see the notes after the results.", "structure": {"cell": {"a": 8.479, "b": 12.665, "c": 7.929}, "sites": [["Ba", "2a", 0, 0, 0], ["Ba", "4h", 0, 0.1638, 0.5], ["V", "4k", 0.25, 0.25, 0.9345], ["V", "8l", 0.176, 0.4265, 0.2599], ["O", "4j", 0, 0.5, 0.2469], ["O", "8l", 0.094, 0.2257, 0.8178], ["O", "8l", 0.1671, 0.0009, 0.7005], ["O", "8l", 0.1686, 0.3401, 0.4122], ["O", "8l", 0.2242, 0.3668, 0.0613]], "relaxed_in": "r²SCAN", "starting_structure": "a calculated one from the Materials Project"}, "values": {"refractive_index_at_long_wavelengths": 1.97, "electronic_permittivity": 3.88, "refractive_index_at_589_nm": 2.03, "refractive_index_at_589_nm_by_polarisation": {"along a": 2.07, "along b": 1.99, "along c": 2.01}, "birefringence_at_long_wavelengths": 0.078, "birefringence_at_589_nm": 0.083, "abbe_number": 24, "onset_of_direct_absorption_at_1_per_μm_eV": 4.54, "onset_above_band_gap_eV": 0.19, "onset_of_direct_absorption_at_10_per_μm_eV": 4.77, "direct_absorption_at_589_nm_per_μm": 0, "efficiency_of_an_ideal_solar_cell_0.5_μm_thick_by_direct_absorption_percent": 0.0}, "ground_state": {"method": "r²SCAN", "program": "dft", "energy_above_hull_meV_per_atom": 0, "magnetic_order": "none"}, "notes_on_the_results": {"notes": ["Every transition is moved up by 1.20 eV, which makes the least direct gap 4.40 eV, as in HSE06. The band gap in HSE06 is 4.35 eV, and without phonons nothing is absorbed between the two.", "The transition across r²SCAN's least direct gap, at the zone-boundary point k = (0, 1, 0), is weak: its Kane energy 2|p|²/m is 0.02 eV, as a mean over polarisations (0.07 along a, 0.00 along b and 0.00 along c). The first transition at that point whose mean Kane energy is 1 eV or more lies 1.12 eV higher.", "Some polarisation reaches 1 per μm at 4.50 eV, and at 4.64 eV all of them do, a spread of 0.13 eV. By axis, it is first reached at 4.54 eV along a, 4.50 eV along b and 4.64 eV along c.", "Up to 11 eV, the mean ε₂, smoothed, has peaks of 5.8 at 5.6 eV, 5.7 at 6.1 eV and 4.6 at 8.7 eV.", "The remaining notes are on the crystal's structure and ground state.", "Only estimates put some other structures of this formula higher, so one may still be lower. They rest partly on a stored DFT result in the DFT code's r²SCAN+rVV10, shifted by a fit to the scale of the DFT code's r²SCAN, and partly on a structure that a learned potential relaxed, and DFT didn't."]}, "run_times": {"this_property": ["HSE06 single point with band energies (27 atoms, 3×3×3 k-mesh, bands at 3 k-points): 2.5 min on 16 vCPUs (AMD EPYC).", "r²SCAN single point with independent-particle optics, 2 runs (27 atoms, 48 k-points): 34 s (1 k-point for the optics, 90 empty bands) and 13 min (133 empty bands) on 4 vCPUs (AMD EPYC).", "Together these used 93 vCPU-minutes."]}}